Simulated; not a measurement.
{"formula": "Na4SeS", "space_group": "I4_1/amd", "property": "band gap", "method": {"name": "HSE06, without phonons or spin–orbit coupling, but for the values that name the coupling", "program": "dft", "known_error": "In our tests on 150 semiconductors to which it gave 1 to 4 eV, HSE06 missed the measured gap by 0.3 eV on average, and was up to about 1 eV too narrow in ionic ones."}, "notes": ["In our tests on 16 gaps under 4 eV, HSE06 with the coupling was 0.2 eV narrower than measured on average, and it can be 1 eV narrower in an ionic crystal."], "values": {"band_gap_eV": 3.26, "gap_type": "direct", "valence_top_at": "Γ", "conduction_bottom_at": "Γ", "least_direct_gap_eV": 3.26, "band_gap_with_spin_orbit_eV": 3.19}, "structure": {"origin_choice": 2, "cell": {"a": 6.621, "c": 13.215}, "sites": [["Na", "16f", 0.2584, 0, 0], ["Se", "4a", 0, 0.75, 0.125], ["S", "4b", 0, 0.25, 0.375]], "relaxed_in": "r²SCAN+rVV10", "starting_structure": "a calculated one from the Alexandria database"}, "ground_state": {"method": "r²SCAN+rVV10", "program": "dft", "energy_above_hull_meV_per_atom": 3, "band_gap_eV": 2.81, "magnetic_order": "none"}, "notes_on_the_results": {"notes": ["The gap with spin–orbit coupling is HSE06's, less the 0.07 eV that the coupling takes from the gap in r²SCAN on this structure."]}, "run_times": {"this_property": ["HSE06 single point with band energies (12 atoms, 32 k-points, bands at 2 k-points): 9 s on 16 vCPUs (Intel Xeon).", "r²SCAN single point, 2 runs (12 atoms): 9 s (32 k-points) and 14 s (147 k-points) on 4 vCPUs (Intel Xeon).", "r²SCAN single point with band energies, 2 runs (12 atoms, 32 k-points): 9 s (bands at 3 k-points) and 16 s (bands at 39 k-points) on 4 vCPUs (Intel Xeon).", "r²SCAN+SOC single point with band energies (12 atoms, 32 k-points, with a search for the band edges over many further k-points): 8 s on 16 vCPUs (Intel Xeon).", "Together these used 7.7 vCPU-minutes.", "Of these, the runs added for a study of the band edges with spin–orbit coupling (methods run: r²SCAN, r²SCAN+SOC) used 5.3 vCPU-minutes.", "A calculation may also rest on runs that weren't added for it."]}}